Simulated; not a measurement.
{"property": "binding of a point defect to a dislocation", "host": "GaAs", "host_structure": "zinc-blende", "dislocation": "30° Shockley partial", "burgers_vector": "1/6⟨112⟩, 2.31 Å long", "line": "⟨110⟩", "glide_plane": "{111}", "core": "As core", "form": "glide set, with its core atoms paired along the line", "defect": "Al in place of Ga", "series": ["Substitutes for Ga, and its vacancy, at the 30° Shockley partial (As core) in GaAs, by defect", "Al in place of Ga at the dislocations of GaAs, by dislocation"], "definition": "The defect's energy in the perfect crystal less that at its best place found at the core, each over the same cell without it, so that a positive value means attraction. The defect is defined by the atoms added and removed, and may take any shape. The main value has the Fermi level at the middle of each method's own gap, and on each side the charge that HSE06 makes stable there, among those found. The cores' own bands keep their filling.", "cell": "A periodic cell of 576 atoms, 16.0 Å long along the line, has two straight dislocations of opposite sign, joined by a ribbon of intrinsic stacking fault. Each lies 19 Å from the nearest other, and the cell was strained to cancel its mean stress, except along the line. The two cores are chemically unlike, and can carry opposite charges, which shifts each one's electrostatic potential. One dislocation takes the defect.", "method": "Plane-wave PAW DFT in our DFT code, at 0 K, with no vibrations or spin–orbit coupling. Every run has a cutoff of 330 eV (the middle of its fade, and below the program's default for many elements), with our DFT code's larger frozen core for As, and Gaussian smearing of 0.01 eV. r²SCAN relaxed the structures, at its own lattice. The values in HSE06 and a dielectric-dependent r²SCAN hybrid (8.6% exact exchange, which is 1/ε∞ in r²SCAN) are single points on those. Each supercell's energy follows our DFT code's search for lower electronic states, magnetic ones included. The reference is a perfect supercell of 576 atoms with the same length along the line. Forces are under 0.02 eV/Å, at the k-point (¼, ¼, ¼). Charged cells have Kumagai and Oba's correction, with r²SCAN's static permittivity (a mean of 13.7), and the two cells are aligned by the potential at the atoms farthest from the cores. A charge counts only where our own test finds its carriers bound to the defect, and not spread through the cell or along a core. A carrier that only a hybrid's own relaxation would trap is missed.", "search": "At the core the learned potential PET-MAD made 67 relaxations, from unlike sites and from random leaps. At each charge of the main search another learned potential relaxed 47 starts. DFT relaxed 20 structures: the lowest of those and some sites picked for their strain or bonding, and at other charges its own lowest and some with a bond opened. The perfect crystal was searched likewise, with 3 in DFT.", "known_errors": "This kind of calculation missed its small check against measurements. In Si, r²SCAN binds neutral O 44% and neutral B 90% more strongly than measured, and neutral Au 53% more weakly, though measurements average over sites. A weaker check of sites, mostly against images of nitride alloys, passed with 9 of 10: in eight cases in GaN, AlN and diamond (four from one experiment) r²SCAN puts the solute on the observed side of the core, as its size alone would, and in GaN it picks the dislocation that gathers more Al, but not the one that gathers more Mg. Binding energies in other hosts, and the charge levels, are unchecked. In 15 repeats, a cell with 1.8 times the atoms changed r²SCAN's binding by 0.025 eV (3%) on average, and by up to 0.08 eV (20%) for a charged dopant in GaAs. In 5, a longer line changed it by 0.016 eV (1%) on average. In 29 random cases, two searches from different seeds, one twice as wide and neither with exchanges of atoms, gave main values within 0.05 eV in 25. For a vacancy and an interstitial in SiC they differed by 0.6 and 0.7 eV (19 and 66%). In 6 cases the energy at some charge differed by over 0.1 eV, so the other charges and the levels are less sure. On 67 bindings in 14 semiconductors, r²SCAN in VASP differed by 0.024 eV (2%) on average, and at most by 0.18 eV (43%), for Cu in InP. That leaves out five in which VASP ended in another spin state, and those in which it gave no value. In 58 tests of r²SCAN, PBEsol and RPBE on small cells, these settings gave forces within 0.5% of those at 600 eV with the default cores.", "doubts": ["Some of these results are doubtful; see the notes after them."], "charge": {"at_the_core": 0, "in_the_perfect_crystal": 0}, "binding_energy_eV": {"r²SCAN": 0.02, "HSE06": 0.01, "dielectric-dependent r²SCAN hybrid": 0.02}, "by_charge": {"+2": {"r²SCAN at the core": "leaves holes in a band", "r²SCAN in the perfect crystal": "leaves holes in a band"}, "0": {"r²SCAN at the core": "4 As at 2.43–2.55 Å, 0.0 μB", "r²SCAN in the perfect crystal": "4 As at 2.45 Å, 0.0 μB", "binding_eV": {"r²SCAN": 0.02, "HSE06": 0.01}}, "−2": {"r²SCAN at the core": "4 As at 2.43–2.55 Å, 0.0 μB, but not stable while the clean core is neutral, so the core itself may hold these carriers", "r²SCAN in the perfect crystal": "leaves electrons in a band"}}, "charge_levels": {"about": "Transitions between the charges that count, in eV above the perfect crystal's valence edge, so with no shallow, hydrogen-like ones. HSE06 has only the charges that r²SCAN makes stable in or near its gap, at the core or in the crystal. The core's are given only within the window in which the clean core stays neutral, as judged by the clean array's bands and by opening a bond to trap two carriers.", "r²SCAN": {"crystal's_gap": 0.96, "in_the_perfect_crystal": "none found", "window": [0.1, 0.65], "at_the_core": "none found", "binding_eV_with_the_Fermi_level_at_the_window's_ends": [0.02, 0.03]}, "HSE06": {"crystal's_gap": 1.36, "in_the_perfect_crystal": "none found", "window": [0.12, 0.93], "at_the_core": "none found", "binding_eV_with_the_Fermi_level_at_the_window's_ends": [0.01, 0.04]}}, "by_place": {"about": "r²SCAN's binding at each unlike place that it relaxed, with the charge 0 there and in the perfect crystal. It leaves out 1 where the defect didn't hold that charge or the other dislocation changed, which may be lower.", "columns": ["x from the core's middle (Å)", "y", "the clean site's volume (% over the crystal's)", "nearest atoms", "binding (eV)"], "rows": [[0.4, 3.2, 5.7, "4 As at 2.43–2.55 Å", 0.02], [-3.2, 3.3, 0.3, "4 As at 2.46–2.49 Å", 0.02], [-3.2, 3.3, 0.5, "4 As at 2.47–2.48 Å", 0.02], [0.4, 3.2, 3.9, "4 As at 2.43–2.55 Å", 0.02], [1.9, 0.0, 8.4, "4 As at 2.46–2.53 Å", 0.01], [-8.3, -9.8, 0.0, "4 As at 2.45–2.46 Å", 0.0, "between the dislocations"], [1.0, -6.7, -2.8, "4 As at 2.41–2.45 Å", 0.0], [2.0, 0.0, -0.6, "4 As at 2.43–2.48 Å", -0.02]]}, "structures_in_r²SCAN": {"about": "Of the main states. Atoms are given in Å from the guest, with z along the line, and at the core y normal to {111}. The crystal's nearest neighbours are 2.45 Å apart. A Löwdin charge depends on its basis, and suits only a comparison of the two places.", "clean_core": {"period_ang": 8.02, "in_8.02_ang_of_line": {"rings_of_3_4_5_or_7_atoms": {"5": 3}, "atoms_without_their_four_usual_neighbours": {"As bonded to 1 As and 3 Ga": 2}}, "shortest_and_longest_bonds_ang": {"Ga–As": [2.4, 2.56], "As–As": [2.53, 2.53]}, "least_and_greatest_bond_angle_deg": [91, 124]}, "at_the_core": {"ang_from_the_core's_middle": 3.2, "side": "away from the extra half-plane (stretched)", "clean_site's_Voronoi_volume_percent_over_the_crystal's": 5.7, "clean_site's_neighbours": {"As": 4}, "nearest_atoms": "4 As at 2.43–2.55 Å", "ang_off_its_site": 0.01, "host_atoms_that_moved_over_0.3_bonds": 0, "Lowdin_charge_e": 0.37, "moment_added_to_the_cell_muB": 0.0, "atoms": ["Al 0.00 0.00 0.00", "As 1.26 -0.77 -1.93", "As 0.00 2.48 -0.03", "As -2.37 -0.75 -0.36", "As 1.22 -0.80 2.09", "Ga 1.60 -3.18 -1.55", "Ga -3.57 0.10 1.64", "Ga -0.02 0.02 -4.00", "Ga 3.57 0.09 -1.82", "Ga -0.02 0.02 4.01", "Ga -1.18 3.35 1.94", "Ga 2.32 3.35 0.08", "Ga -1.18 3.35 -2.06", "Ga 3.56 0.07 2.20", "Ga -2.68 -3.17 -0.87", "Ga -3.59 0.11 -2.36", "Ga 1.46 -3.20 2.65"]}, "in_the_perfect_crystal": {"nearest_atoms": "4 As at 2.45 Å", "ang_off_its_site": 0.0, "host_atoms_that_moved_over_0.3_bonds": 0, "Lowdin_charge_e": 0.36, "moment_added_to_the_cell_muB": 0.0, "relaxation_volume_from_the_cell's_pressure_ang3": 0.3, "atoms": ["Al 0.00 0.00 0.00", "As 0.00 2.45 0.00", "As -2.31 -0.82 0.00", "As 1.16 -0.82 -2.00", "As 1.16 -0.82 2.00", "Ga 1.16 -3.27 -2.01", "Ga -2.32 -3.27 0.00", "Ga 3.47 0.00 -2.01", "Ga -1.16 3.28 -2.00", "Ga -1.16 3.28 2.00", "Ga 0.00 0.00 -4.01", "Ga 1.16 -3.27 2.01", "Ga 0.00 0.00 4.01", "Ga 2.31 3.28 0.00", "Ga -3.47 0.00 -2.00", "Ga -3.47 0.00 2.00", "Ga 3.47 0.00 2.01"]}}, "notes_on_the_results": {"doubts": ["The defect is hardly bound or is repelled, so the value is only that of the best place tried, 3 Å from the core's middle, and would tend to zero farther out."]}, "run_times": ["r²SCAN relaxation of the host alone in the dipole's cell, with a search for lower electronic states, in our DFT code (576 atoms): 48 s on one H200.", "a search of a defect's sites and shapes, with the learned potential PET-MAD, 2 runs (576 atoms): 160 to 199 s each on 16 vCPUs (AMD EPYC).", "r²SCAN relaxation of the defect in the dipole's cell, with a search for lower electronic states, in our DFT code, 20 runs (576 atoms): 46 to 73 s each on one H100.", "relaxations with a learned potential, and not DFT, 6 runs (576 atoms): 3 to 9 s each on one shared H100.", "r²SCAN relaxation of the host after the guest has left, in the dipole's cell, with a search for lower electronic states, in our DFT code (576 atoms): 46 s on one H100.", "HSE06 single point of the defect in the dipole's cell, with a search for lower electronic states, in our DFT code, 2 runs (576 atoms): 98 to 100 s each on one H100.", "HSE06 single point of the host alone in the dipole's cell, with a search for lower electronic states, in our DFT code (576 atoms): 93 s on one H100.", "r²SCAN relaxation of carriers that the clean core traps, in the dipole's cell, with a search for lower electronic states, in our DFT code (576 atoms): 52 s on one H200.", "r²SCAN relaxation of carriers that the clean core traps, in the dipole's cell, with a search for lower electronic states, in our DFT code (576 atoms): 54 s on one H100.", "HSE06 single point of carriers that the clean core traps, in the dipole's cell, with a search for lower electronic states, in our DFT code (576 atoms): 89 s on one H200.", "dielectric-dependent r²SCAN hybrid single point of the defect in the dipole's cell, with a search for lower electronic states, in our DFT code (576 atoms): 129 s on one H100.", "dielectric-dependent r²SCAN hybrid single point of the host alone in the dipole's cell, with a search for lower electronic states, in our DFT code (576 atoms): 113 s on one H200.", "r²SCAN relaxation of the host alone in the perfect supercell, with a search for lower electronic states, in our DFT code (576 atoms): 41 s on one H100.", "r²SCAN relaxation of the defect in the perfect supercell, with a search for lower electronic states, in our DFT code, 3 runs (576 atoms): 44 to 63 s each on one H100.", "HSE06 single point of the defect in the perfect supercell, with a search for lower electronic states, in our DFT code (576 atoms): 97 s on one H100.", "HSE06 single point of the host alone in the perfect supercell, with a search for lower electronic states, in our DFT code (576 atoms): 87 s on one H200.", "dielectric-dependent r²SCAN hybrid single point of the defect in the perfect supercell, with a search for lower electronic states, in our DFT code (576 atoms): 128 s on one H100.", "dielectric-dependent r²SCAN hybrid single point of the host alone in the perfect supercell, with a search for lower electronic states, in our DFT code (576 atoms): 114 s on one H200."]}